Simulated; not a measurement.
{"formula": "La2PdPt", "space_group": "P2_1/m", "property": "Bader charges", "method": {"name": "r²SCAN, with Bader's analysis of the density", "program": "our DFT code", "known_error": "In our tests on over 100 crystals, our DFT code's and VASP's mean charges of an element differed by 0.01 e in the median, and by about 0.3 e at most, in perchlorates, where our DFT code's match a calculation with all the electrons."}, "notes": ["A Bader charge is not an oxidation state: in a salt it's usually smaller, and in an alloy it also counts how the atoms share the space.", "Our own script averages the atoms' charges, and gives any maximum of the density on a bond between two like atoms of a non-metal or metalloid to those atoms.", "Electrons between the atoms, as in an electride, count as an atom's unless the density has a maximum there.", "The values leave out spin–orbit coupling."], "caution": "The crystal's structure or ground state is in some doubt; see the notes after the results.", "values": {"mean_charges_e": {"La": 1.45, "Pd": -1.26, "Pt": -1.64}, "mean_basin_volumes_Å3": {"La": 22.6, "Pd": 26.9, "Pt": 29.7}}, "structure": {"cell": {"a": 5.925, "b": 4.582, "c": 7.971, "beta": 109.86}, "sites": [["La", "2e", 0.2284, 0.25, 0.4348], ["La", "2e", 0.2332, 0.25, 0.9304], ["Pd", "2e", 0.6799, 0.25, 0.7948], ["Pt", "2e", 0.6794, 0.25, 0.2948]], "relaxed_in": "r²SCAN", "starting_structure": "a calculated one from the Alexandria database"}, "ground_state": {"method": "r²SCAN", "program": "our DFT code", "energy_above_hull_meV_per_atom": 0, "magnetic_order": "none"}, "notes_on_the_results": {"notes": ["The remaining notes are on the crystal's structure and ground state.", "Only estimates put some other structures of this formula higher, so one may still be lower. They rest partly on a stored DFT result in our DFT code's r²SCAN+rVV10, shifted by a fit to the scale of our DFT code's r²SCAN, and partly on a structure that a learned potential relaxed, and DFT didn't."]}, "run_times": {"this_property": ["Our DFT code, r²SCAN single point with Bader charges (8 atoms, 490 k-points): 22 s on 16 vCPUs (AMD EPYC)."]}}